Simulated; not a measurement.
{"formula": "C14H13Ag2NO5P2", "space_group": "P-1", "property": "Bader charges", "method": {"name": "r²SCAN+rVV10, with Bader's analysis of the density", "program": "our DFT code", "known_error": "In our tests on over 100 crystals, our DFT code's and VASP's mean charges of an element differed by 0.01 e in the median, and by about 0.3 e at most, in perchlorates, where our DFT code's match a calculation with all the electrons."}, "notes": ["Sites are numbered by element in the order of the structure's list, and are given only where an element's atoms differ by 0.05 e or more.", "A Bader charge is not an oxidation state: in a salt it's usually smaller, and in an alloy it also counts how the atoms share the space.", "Our own script averages the atoms' charges, and gives any maximum of the density on a bond between two like atoms of a non-metal or metalloid to those atoms.", "The remaining notes are on the crystal's structure and ground state.", "r²SCAN+rVV10 puts Cu's and Ag's filled d levels too high, so such a compound's gap is typically 0.6 to 1.1 eV too narrow, and can close."], "caution": "The crystal's structure or ground state is in some doubt; see the notes after the results.", "structure": {"cell": {"a": 5.807, "b": 10.892, "c": 12.771, "alpha": 82.4, "beta": 85.63, "gamma": 85.89}, "sites": [["Ag", "2i", 0.1865, 0.4695, 0.4218], ["Ag", "2i", 0.2566, 0.7054, 0.479], ["C", "2i", 0.0273, 0.3289, 0.1255], ["C", "2i", 0.0689, 0.7058, 0.0484], ["C", "2i", 0.0906, 0.2871, 0.0284], ["C", "2i", 0.1773, 0.0866, 0.7305], ["C", "2i", 0.1997, 0.6243, 0.8536], ["C", "2i", 0.2462, 0.9686, 0.7775], ["C", "2i", 0.2629, 0.1487, 0.4092], ["C", "2i", 0.2612, 0.017, 0.439], ["C", "2i", 0.2928, 0.6564, 0.0287], ["C", "2i", 0.3161, 0.1858, 0.7325], ["C", "2i", 0.3586, 0.6173, 0.9311], ["C", "2i", 0.4086, 0.9521, 0.1701], ["C", "2i", 0.4519, 0.9496, 0.8282], ["C", "2i", 0.4744, 0.8344, 0.2191], ["P", "2i", 0.2217, 0.3356, 0.6692], ["P", "2i", 0.2979, 0.5782, 0.7276], ["O", "2i", 0.0376, 0.6589, 0.3361], ["O", "2i", 0.1234, 0.627, 0.6478], ["O", "2i", 0.2893, 0.4266, 0.7495], ["O", "2i", 0.3594, 0.3654, 0.564], ["O", "2i", 0.4554, 0.3922, 0.2975], ["N", "2i", 0.2587, 0.9113, 0.4634], ["H", "2i", 0.018, 0.7382, 0.124], ["H", "2i", 0.0143, 0.1027, 0.6933], ["H", "2i", 0.1515, 0.3252, 0.1855], ["H", "2i", 0.1037, 0.1848, 0.3724], ["H", "2i", 0.1383, 0.8916, 0.7764], ["H", "2i", 0.2653, 0.2491, 0.0117], ["H", "2i", 0.2775, 0.1949, 0.4792], ["H", "2i", 0.2483, 0.9671, 0.1305], ["H", "2i", 0.3624, 0.7586, 0.2206], ["H", "2i", 0.4101, 0.1718, 0.3537], ["H", "2i", 0.4167, 0.6483, 0.089], ["H", "2i", 0.5025, 0.8576, 0.866], ["H", "2i", 0.5344, 0.5813, 0.9144]], "relaxed_in": "r²SCAN+rVV10", "starting_structure": "a measured one from the Crystallography Open Database"}, "values": {"mean_charges_e": {"Ag": 0.7, "C": -0.06, "P": 3.65, "O": -1.52, "N": -1.37, "H": 0.08}, "charges_of_unlike_sites_e": {"C1": -0.05, "C2": -0.03, "C3": -0.04, "C4": -0.04, "C5": -0.7, "C6": -0.04, "C7": 0.05, "C8": 0.97, "C9": -0.04, "C10": -0.72, "C11": -0.04, "C12": -0.04, "C13": -0.04, "C14": -0.04, "O1": -1.48, "O2": -1.5, "O3": -1.6, "O4": -1.48, "O5": -1.51, "H1": 0.06, "H2": 0.07, "H3": 0.09, "H4": 0.13, "H5": 0.06, "H6": 0.05, "H7": 0.11, "H8": 0.06, "H9": 0.08, "H10": 0.13, "H11": 0.06, "H12": 0.06, "H13": 0.07}, "mean_basin_volumes_Å3": {"Ag": 19.0, "C": 11.7, "P": 3.5, "O": 15.7, "N": 19.5, "H": 6.2}}, "ground_state": {"method": "r²SCAN+rVV10", "program": "our DFT code", "energy_above_hull_meV_per_atom": 198, "magnetic_order": "none"}, "notes_on_the_results": {"notes": ["The basins leave out 2% of the cell, where the density is under 0.001 electrons per bohr³.", "The remaining notes are on the crystal's structure and ground state.", "The crystal's relaxation moved far from the starting structure.", "Its volume ends 6% smaller than in the measured structure from which it began. The calculation leaves out thermal and zero-point expansion."]}, "run_times": {"this_property": ["Our DFT code, r²SCAN+rVV10 single point with Bader charges (74 atoms, 60 k-points): 58 s on 16 vCPUs (AMD EPYC)."]}}